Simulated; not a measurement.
{"formula": "InCr5Se8", "space_group": "Cm", "property": "refractive index and optical absorption", "method": {"name": "r²SCAN by independent particles, moved to HSE06's gap, without excitons, local fields, phonons or spin–orbit coupling", "program": "dft", "known_error": "We have no test on magnets, and in our tests on 54 other crystals with direct gaps over 1.2 eV, it missed the refractive index measured below the gap by 3% on average."}, "notes": ["In a magnet one shift for all transitions is crude, and those within an ion's own shell, which colour many such crystals, are missing.", "Spin–orbit coupling, which is left out, may change the gap and this spectrum.", "HSE06 can open a false gap in a magnetic chalcogenide, pnictide or intermetallic compound of V, Cr, Fe, Co or Ni that is really a metal, or make a real gap far too wide: in one of our tests three times the measured one.", "The onsets share the error of HSE06's gap. In our tests on 44 magnetic insulators of 3d metals, HSE06 missed the measured gap, mostly an edge of absorption, by 0.7 eV on average, and was usually too wide.", "Coordinates of k are in the reciprocal axes of the conventional cell.", "The remaining notes are on the crystal's structure and ground state.", "r²SCAN can choose the wrong magnetic order, or give one to a crystal that really has none."], "caution": "The crystal's structure or ground state is in some doubt; see the notes after the results.", "values": {"refractive_index_at_long_wavelengths": 3.54, "electronic_permittivity": 12.5, "refractive_index_at_589_nm": 3.55, "refractive_index_at_589_nm_by_polarisation": {"at 17° from c": 3.09, "along b": 3.51, "at 32° from a": 3.99}, "birefringence_at_long_wavelengths": 0.232, "birefringence_at_589_nm": 0.901, "abbe_number": null, "onset_of_direct_absorption_at_1_per_μm_eV": 1.15, "onset_above_band_gap_eV": 0.26, "onset_of_direct_absorption_at_10_per_μm_eV": 1.39, "direct_absorption_at_589_nm_per_μm": 30, "efficiency_of_an_ideal_solar_cell_0.5_μm_thick_by_direct_absorption_percent": 23.9}, "structure": {"cell": {"a": 19.065, "b": 3.656, "c": 9.079, "beta": 105.31}, "sites": [["In", "2a", 0, 0, 0], ["Cr", "2a", 0.1276, 0, 0.4666], ["Cr", "2a", 0.1737, 0, 0.8247], ["Cr", "2a", 0.4682, 0, 0.4909], ["Cr", "2a", 0.7649, 0, 0.1588], ["Cr", "2a", 0.8127, 0, 0.5198], ["Se", "2a", 0.045, 0, 0.6417], ["Se", "2a", 0.2318, 0, 0.3382], ["Se", "2a", 0.2973, 0, 0.0021], ["Se", "2a", 0.3867, 0, 0.6706], ["Se", "2a", 0.5531, 0, 0.314], ["Se", "2a", 0.6394, 0, 0.9819], ["Se", "2a", 0.7078, 0, 0.6492], ["Se", "2a", 0.8924, 0, 0.3397]], "relaxed_in": "r²SCAN", "starting_structure": "a guess, made by putting other elements into another crystal's structure, and relaxing or resizing it with learned potentials"}, "ground_state": {"method": "r²SCAN", "program": "dft", "energy_above_hull_meV_per_atom": 15, "magnetic_order": "ferromagnetic"}, "notes_on_the_results": {"notes": ["Every transition is moved up by 0.41 eV, which makes the least direct gap 1.05 eV, as in HSE06. The band gap in HSE06 is 0.90 eV, and without phonons nothing is absorbed between the two.", "The transition across r²SCAN's least direct gap, at a point near k = (0, 0.15, 0), is weak: its Kane energy 2|p|²/m is 0.15 eV, as a mean over polarisations. The first transition at that point whose mean Kane energy is 1 eV or more lies 1.59 eV higher.", "Some polarisation reaches 1 per μm at 1.14 eV, and at 1.32 eV all of them do, a spread of 0.18 eV. The first polarisation lies perpendicular to the ab plane and the last perpendicular to the bc plane, 75° apart.", "Up to 8 eV, the mean ε₂, smoothed, has peaks of 10 at 1.9 eV, 11 at 3.1 eV and 11 at 3.8 eV.", "Light of 589 nm lies above the direct gap, so the index there is the real part of a complex one, which we haven't tested and which can change fast with the wavelength. The mean index doesn't rise from 656 nm to 486, where it is 3.69 and 3.34, so it has no Abbe number.", "Sunlight (AM1.5G) offers 52.1 mA/cm² above the band gap of 0.90 eV, of which a film 500 nm thick on a mirror, with no reflection at its front, absorbs 42.9 by direct transitions. With only the radiative loss of a perfect absorber with that gap, a film's efficiency would be 23.9%.", "The remaining notes are on the crystal's structure and ground state.", "The gap depends on the magnetic order: on the k-points of the final runs in r²SCAN, an order with opposed spins at +3.2 meV per Cr has a gap about 0.4 eV wider than the given order's.", "Without a U, the gap in r²SCAN of a compound with moments on an open d shell can be several times too narrow."]}, "run_times": {"this_property": ["HSE06 single point with band energies (14 atoms, 36 k-points, bands at 8 k-points, spin-polarised): 3.0 min on 16 vCPUs (AMD EPYC).", "PBEsol+U single point, 6 runs (14 atoms, 10 k-points, spin-polarised): 20 to 25 s each on 4 vCPUs (AMD EPYC), summing to 2.4 min.", "PBEsol+U search for the lowest filling of the orbitals (14 atoms, 10 k-points, spin-polarised, light settings): 24 s on 4 vCPUs (AMD EPYC).", "HSE06 single point with band energies (14 atoms, 36 k-points, bands at 8 k-points, spin-polarised): 9.4 min on 16 vCPUs (AMD EPYC).", "r²SCAN single point with independent-particle optics, 2 runs (14 atoms, 160 k-points, spin-polarised): 2.4 min (1 k-point for the optics, 46 empty bands) and 20 min (83 empty bands) on 16 vCPUs (AMD EPYC).", "Together these used 9.5 vCPU-hours."]}}